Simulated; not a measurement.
{"formula": "Mo15N16", "space_group": "Cm", "property": "electric field gradients and quadrupole couplings", "method": {"name": "r²SCAN", "program": "dft", "known_error": "In our tests on 74 crystals, 83 quadrupole couplings of various elements lay typically 10% from the measured ones, and within 25% four times in five, though small ones can be far off."}, "notes": ["The gradients are for atoms at rest. Vzz is the tensor's principal value of largest size. A coupling is the size of eQVzz/h, for the isotope's tabulated quadrupole moment Q (Stone, IAEA, INDC(NDS)-0833, 2021). A site's number counts its element's sites in the structure's order."], "caution": "Some of these results are doubtful; see the notes after them.", "values": {"sites": {"Mo1": {"Vzz_1e21_V_per_m2": -2.44, "asymmetry": 0.55, "isotope": "95Mo", "quadrupole_coupling_size_MHz": 1.3, "highest_NQR_line_MHz": 0.37}, "Mo2": {"Vzz_1e21_V_per_m2": -0.89, "asymmetry": 0.24, "isotope": "95Mo", "quadrupole_coupling_size_MHz": 0.475, "highest_NQR_line_MHz": 0.141}, "Mo3": {"Vzz_1e21_V_per_m2": -3.44, "asymmetry": 0.17, "isotope": "95Mo", "quadrupole_coupling_size_MHz": 1.83, "highest_NQR_line_MHz": 0.545}, "Mo4": {"Vzz_1e21_V_per_m2": 2.56, "asymmetry": 0.43, "isotope": "95Mo", "quadrupole_coupling_size_MHz": 1.36, "highest_NQR_line_MHz": 0.395}, "Mo5": {"Vzz_1e21_V_per_m2": -4.17, "asymmetry": 0.71, "isotope": "95Mo", "quadrupole_coupling_size_MHz": 2.22, "highest_NQR_line_MHz": 0.617}, "Mo6": {"Vzz_1e21_V_per_m2": -2.29, "asymmetry": 0.73, "isotope": "95Mo", "quadrupole_coupling_size_MHz": 1.22, "highest_NQR_line_MHz": 0.337}, "Mo7": {"Vzz_1e21_V_per_m2": -2.58, "asymmetry": 0.43, "isotope": "95Mo", "quadrupole_coupling_size_MHz": 1.37, "highest_NQR_line_MHz": 0.399}, "Mo8": {"Vzz_1e21_V_per_m2": 2.05, "asymmetry": 0.59, "isotope": "95Mo", "quadrupole_coupling_size_MHz": 1.09, "highest_NQR_line_MHz": 0.309}, "Mo9": {"Vzz_1e21_V_per_m2": 2.81, "asymmetry": 0.59, "isotope": "95Mo", "quadrupole_coupling_size_MHz": 1.49, "highest_NQR_line_MHz": 0.423}, "N1": {"Vzz_1e21_V_per_m2": -0.84, "asymmetry": 0.28, "Vzz_axis": "along a", "isotope": "14N", "quadrupole_coupling_size_MHz": 0.414, "highest_NQR_line_MHz": 0.339}, "N2": {"Vzz_1e21_V_per_m2": -0.95, "asymmetry": 0.01, "Vzz_axis": "towards a neighbouring Mo", "isotope": "14N", "quadrupole_coupling_size_MHz": 0.471, "highest_NQR_line_MHz": 0.355}, "N3": {"Vzz_1e21_V_per_m2": 0.94, "asymmetry": 0.38, "Vzz_axis": "at 58° to its shortest bond (to Mo)", "isotope": "14N", "quadrupole_coupling_size_MHz": 0.462, "highest_NQR_line_MHz": 0.391}, "N4": {"Vzz_1e21_V_per_m2": 0.56, "asymmetry": 0.99, "isotope": "14N", "quadrupole_coupling_size_MHz": 0.275, "highest_NQR_line_MHz": 0.275}, "N5": {"Vzz_1e21_V_per_m2": 0.49, "asymmetry": 0.77, "Vzz_axis": "at 80° to its shortest bond (to Mo)", "isotope": "14N", "quadrupole_coupling_size_MHz": 0.244, "highest_NQR_line_MHz": 0.23}, "N6": {"Vzz_1e21_V_per_m2": -1.16, "asymmetry": 0.68, "Vzz_axis": "at 28° to its shortest bond (to Mo)", "isotope": "14N", "quadrupole_coupling_size_MHz": 0.573, "highest_NQR_line_MHz": 0.528}, "N7": {"Vzz_1e21_V_per_m2": -0.54, "asymmetry": 0.96, "Vzz_axis": "at 48° to its shortest bond (to Mo)", "isotope": "14N", "quadrupole_coupling_size_MHz": 0.266, "highest_NQR_line_MHz": 0.264}, "N8": {"Vzz_1e21_V_per_m2": -0.9, "asymmetry": 0.52, "Vzz_axis": "at 50° to its shortest bond (to Mo)", "isotope": "14N", "quadrupole_coupling_size_MHz": 0.446, "highest_NQR_line_MHz": 0.393}, "N9": {"Vzz_1e21_V_per_m2": 0.83, "asymmetry": 0.64, "Vzz_axis": "at 24° to its shortest bond (to Mo)", "isotope": "14N", "quadrupole_coupling_size_MHz": 0.408, "highest_NQR_line_MHz": 0.372}, "N10": {"Vzz_1e21_V_per_m2": 0.84, "asymmetry": 0.32, "Vzz_axis": "at 32° to its shortest bond (to Mo)", "isotope": "14N", "quadrupole_coupling_size_MHz": 0.413, "highest_NQR_line_MHz": 0.343}}}, "structure": {"cell": {"a": 9.996, "b": 11.422, "c": 7.471, "beta": 131.95}, "sites": [["Mo", "2a", 0, 0, 0], ["Mo", "2a", 0.2393, 0, 0.5288], ["Mo", "2a", 0.5314, 0, 0.0478], ["Mo", "4b", 0.0129, 0.1293, 0.5221], ["Mo", "4b", 0.0169, 0.3685, 0.5208], ["Mo", "4b", 0.0196, 0.2462, 0.025], ["Mo", "4b", 0.2386, 0.1207, 0.0237], ["Mo", "4b", 0.2394, 0.3791, 0.02], ["Mo", "4b", 0.2403, 0.2486, 0.5243], ["N", "2a", 0.0433, 0, 0.761], ["N", "2a", 0.4536, 0, 0.2621], ["N", "2a", 0.5339, 0, 0.7536], ["N", "2a", 0.9542, 0, 0.2618], ["N", "4b", 0.0355, 0.2506, 0.7574], ["N", "4b", 0.2153, 0.371, 0.2828], ["N", "4b", 0.2206, 0.1238, 0.2909], ["N", "4b", 0.2955, 0.3764, 0.7765], ["N", "4b", 0.3034, 0.1258, 0.7933], ["N", "4b", 0.4531, 0.2513, 0.2535]], "relaxed_in": "r²SCAN", "starting_structure": "a calculated one from the Materials Project"}, "ground_state": {"method": "r²SCAN", "program": "dft", "energy_above_hull_meV_per_atom": 60, "magnetic_order": "none"}, "notes_on_the_results": {"notes": ["By Löwdin's projections, N2's p orbital along the axis of Vzz holds 1.42 electrons, and the two across it 1.37 each on average; N3's p orbital along the axis of Vzz holds 1.38 electrons, and the two across it 1.40 each on average; N6's p orbital along the axis of Vzz holds 1.39 electrons, and the two across it 1.36 each on average. These counts move charge from anions to cations, so they compare only between sites with like neighbours, and to about 0.03 electron. In our tests an imbalance of under 0.2 electron followed the gradient poorly.", "At Mo1, Mo2, Mo3, Mo4, Mo5, Mo6, Mo7, Mo8 and Mo9, a coarser mesh of k-points may change the gradient by up to a quarter, or by 0.04 × 10²¹ V/m² where it is small.", "Where the asymmetry is near 1, Vzz's sign and axis say little.", "The remaining notes are on the crystal's structure and ground state.", "The crystal's relaxation began in space group Cc with 62 atoms in the primitive cell, and ended within 0.03 Å of the higher symmetry of space group Cm."]}, "run_times": {"this_property": ["r²SCAN single point with electric field gradients, 2 runs (31 atoms): 38 s (168 k-points) and 53 s (7×7×7 k-mesh) on 16 vCPUs (AMD EPYC).", "r²SCAN single point (31 atoms, 660 k-points): 2.3 min on 16 vCPUs (AMD EPYC).", "Together these used 61 vCPU-minutes."]}}